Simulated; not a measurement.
{"formula": "Sc6GeSb2Se3", "space_group": "C2/m", "property": "electric field gradients and quadrupole couplings", "method": {"name": "r²SCAN", "program": "dft", "known_error": "In our tests on 74 crystals, 83 quadrupole couplings of various elements lay typically 10% from the measured ones, and within 25% four times in five, though small ones can be far off."}, "notes": ["The gradients are for atoms at rest. Vzz is the tensor's principal value of largest size. A coupling is the size of eQVzz/h, for the isotope's tabulated quadrupole moment Q (Stone, IAEA, INDC(NDS)-0833, 2021). A site's number counts its element's sites in the structure's order.", "Spin–orbit coupling is left out, which can move the gradients at and beside Sb. In our tests it moved some heavy elements' by next to nothing, and Bi's in Bi₂Se₃ by over half."], "caution": "Some of these results are doubtful; see the notes after them.", "structure": {"cell": {"a": 17.381, "b": 3.963, "c": 7.984, "beta": 103.39}, "sites": [["Sc", "4i", 0.1585, 0, 0.0717], ["Sc", "4i", 0.1614, 0, 0.5899], ["Sc", "4i", 0.4979, 0, 0.2333], ["Ge", "2a", 0, 0, 0], ["Sb", "4i", 0.3323, 0, 0.6652], ["Se", "2c", 0, 0, 0.5], ["Se", "4i", 0.3322, 0, 0.1649]], "relaxed_in": "r²SCAN", "starting_structure": "a calculated one from the Alexandria database"}, "values": {"sites": {"Sc1": {"Vzz_1e21_V_per_m2": 0.21, "asymmetry": 0.78, "isotope": "45Sc", "quadrupole_coupling_size_MHz": 1.11, "highest_NQR_line_MHz": 0.222}, "Sc2": {"Vzz_1e21_V_per_m2": 0.09, "asymmetry": 0.71, "isotope": "45Sc", "quadrupole_coupling_size_MHz": 0.467, "highest_NQR_line_MHz": 0.095}, "Sc3": {"Vzz_1e21_V_per_m2": -0.36, "asymmetry": 0.91, "isotope": "45Sc", "quadrupole_coupling_size_MHz": 1.93, "highest_NQR_line_MHz": 0.377}, "Ge": {"Vzz_1e21_V_per_m2": -0.86, "asymmetry": 0.67, "isotope": "73Ge", "quadrupole_coupling_size_MHz": 4.09, "highest_NQR_line_MHz": 0.657}, "Sb": {"Vzz_1e21_V_per_m2": -0.72, "asymmetry": 0.03, "Vzz_axis": "at 47° to its shortest bond (to Sc)", "isotope": "121Sb", "quadrupole_coupling_size_MHz": 9.43, "highest_NQR_line_MHz": 2.83}, "Se1": {"Vzz_1e21_V_per_m2": -2.96, "asymmetry": 0.28}, "Se2": {"Vzz_1e21_V_per_m2": -2.05, "asymmetry": 0.34}}}, "ground_state": {"method": "r²SCAN", "program": "dft", "energy_above_hull_meV_per_atom": 33, "magnetic_order": "none"}, "notes_on_the_results": {"notes": ["At Sb, a coarser mesh of k-points changes the gradient by 6%.", "By Löwdin's projections, Sb's p orbital along the axis of Vzz holds 1.39 electrons, and the two across it 1.35 each on average. These counts move charge from anions to cations, so they compare only between sites with like neighbours, and to about 0.03 electron. In our tests an imbalance of under 0.2 electron followed the gradient poorly.", "At Sc1, Sc2, Sc3, Ge, Se1 and Se2, a coarser mesh of k-points may change the gradient by up to a quarter, or by 0.04 × 10²¹ V/m² where it is small.", "Where the asymmetry is near 1, Vzz's sign and axis say little."]}, "run_times": {"this_property": ["r²SCAN single point with electric field gradients, 2 runs (12 atoms): 22 s (405 k-points) and 31 s (756 k-points) on 16 vCPUs (AMD EPYC).", "r²SCAN single point (12 atoms, 405 k-points): 25 s on 16 vCPUs (AMD EPYC).", "Together these used 21 vCPU-minutes."]}}